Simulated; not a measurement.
{"formula": "Na3Ce2TiS6", "space_group": "C2/m", "property": "altermagnetism and spin splitting", "method": {"name": "r²SCAN", "program": "dft", "known_error": "Its classing of a given order agreed with a second analysis for all 137 antiferromagnets in our tests, so it is as sure as the calculated order and structure."}, "notes": ["These values belong to the calculated collinear order, which may well not be the real one, and another order would have others.", "The remaining notes are on the crystal's structure and ground state.", "r²SCAN leaves the 4f electron of trivalent Ce at the Fermi level, which can make an insulator a metal. A partly filled 4f shell has several states in r²SCAN, and a calculation can end in one that is up to 0.1 eV per atom above the lowest.", "Beside the open 4f shell of trivalent Ce, Eu or Yb, the gap in r²SCAN usually opens at the 4f levels, and was 4 to 8 times too narrow in our tests on five oxides.", "r²SCAN can choose the wrong magnetic order, or give one to a crystal that really has none."], "structure": {"cell": {"a": 6.944, "b": 11.959, "c": 6.998, "beta": 108.99}, "sites": [["Na", "2a", 0, 0, 0], ["Na", "4g", 0, 0.3339, 0], ["Ce", "4h", 0, 0.169, 0.5], ["Ti", "2d", 0, 0.5, 0.5], ["S", "4i", 0.2733, 0, 0.7183], ["S", "8j", 0.2324, 0.3465, 0.7301]], "relaxed_in": "r²SCAN", "starting_structure": "a calculated one from the Alexandria database"}, "values": {"is_altermagnet": false, "largest_spin_moment_within_a_sphere_μB": 0.97}, "ground_state": {"method": "r²SCAN", "program": "dft", "energy_above_hull_meV_per_atom": 50, "magnetic_order": "antiferromagnetic"}, "notes_on_the_results": {"notes": ["In the calculated order, Ti spins are opposed in all of the Ti–Ti pairs at 6.91 Å and in none at 6.94 Å. In the calculated order, Ce spins are opposed in all of the Ce–Ce pairs at 3.98 Å and in none at 4.04 Å. The real crystal's pattern can be another.", "It isn't an altermagnet, since a translation takes one spin's atoms to the other's, which makes the two spins' bands the same at every k-point. None of the orders that were searched is one."]}}